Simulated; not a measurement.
{"formula": "Zr6GaSb2", "space_group": "P-62m", "property": "Bader charges", "method": {"name": "r²SCAN, with Bader's analysis of the density", "program": "our DFT code", "known_error": "In our tests on over 100 crystals, our DFT code's and VASP's mean charges of an element differed by 0.01 e in the median, and by about 0.3 e at most, in perchlorates, where our DFT code's match a calculation with all the electrons."}, "notes": ["A Bader charge is not an oxidation state: in a salt it's usually smaller, and in an alloy it also counts how the atoms share the space.", "Our own script averages the atoms' charges, and gives any maximum of the density on a bond between two like atoms of a non-metal or metalloid to those atoms.", "Electrons between the atoms, as in an electride, count as an atom's unless the density has a maximum there.", "The values leave out spin–orbit coupling."], "values": {"mean_charges_e": {"Zr": 0.96, "Ga": -1.96, "Sb": -1.89}, "mean_basin_volumes_Å3": {"Zr": 18.5, "Ga": 23.7, "Sb": 31.7}}, "structure": {"cell": {"a": 7.634, "c": 3.93}, "sites": [["Zr", "3f", 0.4022, 0, 0], ["Zr", "3g", 0.7555, 0, 0.5], ["Ga", "1a", 0, 0, 0], ["Sb", "2d", "1/3", "2/3", 0.5]], "relaxed_in": "r²SCAN", "starting_structure": "a calculated one from the Alexandria database"}, "ground_state": {"method": "r²SCAN", "program": "our DFT code", "energy_above_hull_meV_per_atom": 0, "magnetic_order": "none"}, "run_times": {"this_property": ["Our DFT code, r²SCAN single point with Bader charges (9 atoms, 637 k-points): 51 s on 4 vCPUs (AMD EPYC)."]}}